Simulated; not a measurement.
{"formula": "NiRh3B3", "space_group": "R-3", "property": "orbital make-up of the electronic states", "method": {"name": "r²SCAN, with Löwdin's projections of the states", "program": "our DFT code", "known_error": "In our tests on 61 crystals, our DFT code and VASP agreed within 0.05 eV on a centre and 1 point on a share nine times in ten, but another choice of orbitals often changes a share by 10 to 60% of itself, and typically moves a centre by 0.1 eV, or by 0.3 for an early metal's d and 0.7 for a metal's p."}, "notes": ["Our DFT code projects the states on free atoms' orbitals, made orthogonal by Löwdin's method, and our own script averages over energy, so counts and shares are approximate.", "A shell's centre is the mean energy of the middle 80% of its filled states, over all its element's atoms, and its marks are the means around their 10% and 90% points. Its count includes its share of the bonds, so a formally empty shell has one too.", "Energies are from the Fermi level, and states are counted down to −12 eV, or −17 for B 2p. A shell may have gaps between its marks, so its centre is a mean and needn't be a level. Weight in a distant band can pull a mark far out, and the centre too.", "Densities of states are of both spins, and are converged to about 5%, except beside narrow peaks and in dips. Those at the Fermi level are averaged over about 0.1 eV, so beside a steep edge they take in its tail.", "The rest of the states lies in shells that aren't named, such as most elements' outer s, or in no orbital, as between the atoms. Most metals' empty p shells aren't projected on, so their neighbours' counts and shares take in part of that weight."], "structure": {"cell": {"a": 6.433, "c": 12.094}, "sites": [["Ni", "6c", 0, 0, 0.1944], ["Rh", "18f", 0.0371, 0.2807, 0.5952], ["B", "18f", 0.0157, 0.5957, 0.5653]], "relaxed_in": "r²SCAN", "starting_structure": "a calculated one from the Alexandria database"}, "values": {"filled_shells": {"Ni 3d": {"electrons_per_atom": 8.8, "centre_eV": -2.56, "lower_mark_eV": -5.0, "upper_mark_eV": -1.0}, "Rh 4d": {"electrons_per_atom": 8.1, "centre_eV": -3.44, "lower_mark_eV": -6.5, "upper_mark_eV": -0.9}, "B 2p": {"electrons_per_atom": 2.4, "centre_eV": -5.27, "lower_mark_eV": -8.7, "upper_mark_eV": -2.3}}, "states_at_the_fermi_level_per_eV_per_atom": 0.31, "mean_states_per_eV_per_atom_in_ranges_from_the_fermi_level": {"−1.5 to 0 eV": 0.72, "−0.3 to 0 eV": 0.4, "0 to 0.3 eV": 0.29, "0 to 1.5 eV": 0.37}, "shares_at_the_fermi_level_percent": {"Rh 4d": 60, "B 2p": 18, "Ni 3d": 12, "the rest": 10}, "states_at_the_fermi_level_per_eV_per_atom_of_its_element": {"Ni 3d": 0.26, "Rh 4d": 0.44, "B 2p": 0.13}}, "ground_state": {"method": "r²SCAN", "program": "our DFT code", "energy_above_hull_meV_per_atom": 45, "magnetic_order": "none"}, "notes_on_the_results": {"notes": ["Within 1.5 eV of the Fermi level the density of states, per eV and atom and averaged over about 0.1 eV, is highest (1.21) at the lower end of that range. Within 1.5 eV of the Fermi level it is lowest (0.28) at +0.10 eV."]}, "run_times": {"this_property": ["Our DFT code, r²SCAN single point with density of states (14 atoms, 7×7×7 k-mesh, 13×13×13 k-mesh for the density of states): 25 s on 16 vCPUs (Intel Xeon)."]}}